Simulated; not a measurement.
{"formula": "ZnCr2O4", "space_group": "Fd-3m", "property": "electronic permittivity and Born charges", "method": {"name": "HSE06 perturbation theory, with the ions held, on the structure from r²SCAN+U (U = 1 eV on Cr), in its magnetic order and averaged over that order's domains", "program": "dft", "known_error": "In our tests of HSE06 on 15 magnetic insulators, beside four in which it gave no value or didn't finish, the electronic permittivity was typically 6% from the measured one, and no crystal's mean error was much over 10%, except in two compounds of Eu, whose values were 20 and 51% too high."}, "notes": ["The indices and the reflectance, at normal incidence, hold well below the gap and above the vibrations, and the polarisability is by Clausius and Mossotti's relation.", "Tensors have x along a and y in the plane of a and b, and a Born tensor is that of the atom at its site's listed position, with a row for each direction of the field.", "The structure's stability wasn't tested in HSE06.", "The remaining notes are on the crystal's structure and ground state.", "In our tests on oxides, the gap in r²SCAN with a U missed measured ones by 0.5 eV on average, and was about as often too wide as too narrow.", "r²SCAN+U can choose the wrong magnetic order, or give one to a crystal that really has none."], "caution": "Some of these results are doubtful; see the notes after them.", "values": {"electronic_permittivity": 4.38, "refractive_index": 2.09, "principal_refractive_indices": [2.093, 2.093, 2.093], "birefringence": 0.0, "reflectance_below_the_gap": 0.125, "electronic_polarisability_Å3_per_formula_unit": 9.14, "electronic_permittivity_tensor": [[4.38, 0, 0], [0, 4.38, 0], [0, 0, 4.38]], "born_charges_e": [{"site": "Zn", "mean": 2.33}, {"site": "Cr", "mean": 2.98, "tensor": [[2.98, 0.58, 0.58], [0.58, 2.98, 0.58], [0.58, 0.58, 2.98]]}, {"site": "O", "mean": -2.07, "tensor": [[-2.07, 0.01, 0.01], [0.01, -2.07, 0.01], [0.01, 0.01, -2.07]]}]}, "structure": {"origin_choice": 2, "cell": {"a": 8.33}, "sites": [["Zn", "8a", 0.125, 0.125, 0.125], ["Cr", "16d", 0.5, 0.5, 0.5], ["O", "32e", 0.2612, 0.2612, 0.2612]], "relaxed_in": "r²SCAN+U (U = 1 eV on Cr)", "starting_structure": "a calculated one from the Open Quantum Materials Database"}, "ground_state": {"method": "r²SCAN+U", "program": "dft", "energy_above_hull_meV_per_atom": 0, "magnetic_order": "antiferromagnetic"}, "notes_on_the_results": {"notes": ["Those differ slightly, which adds to the error of any difference between the runs, and can by itself fail a check.", "The field's k-mesh was a little too coarse. So HSE06's response is corrected by half of the change that PBEsol+U shows from that mesh to a converged one, since HSE06's electronic permittivity changed by about that share in our tests. Uncorrected, the mean electronic permittivity is 4.32.", "The remaining notes are on the crystal's structure and ground state.", "The crystal's relaxation began in space group I4_1/amd with 14 atoms in the primitive cell, and ended within 0.03 Å of the higher symmetry of space group Fd-3m.", "Learned potentials relaxed some other structures of this formula and put them higher, and DFT didn't calculate them, so one may still be lower.", "In its magnetic order, a distortion strains the crystal by up to 0.2% and shifts atoms by up to 0.01 Å, which is averaged out in the structure that is given."]}, "run_times": {"this_property": ["HSE06 single point (28 atoms, 8 k-points, spin-polarised): 23 s on 16 vCPUs (Intel Xeon).", "HSE06 DFPT permittivity and Born charges with their ground state (28 atoms, 8 k-points, spin-polarised): 16 min on 16 vCPUs (Intel Xeon).", "PBEsol+U single point (28 atoms, 32 k-points, spin-polarised): 23 s on 4 vCPUs (Intel Xeon).", "PBEsol+U single point (28 atoms, 150 k-points, spin-polarised): 10 s on 16 vCPUs (AMD EPYC).", "PBEsol+U single point with band energies, 2 runs (28 atoms, 150 k-points, spin-polarised): 21 s (bands at 4 k-points) and 24 s (bands at 59 k-points) on 16 vCPUs.", "PBEsol+U DFPT permittivity and Born charges with their ground state (28 atoms, 8 k-points, spin-polarised): 58 s on 16 vCPUs (Intel Xeon).", "PBEsol+U DFPT permittivity and Born charges with their ground state (28 atoms, 72 k-points, further k-points of its own for the field's response, spin-polarised): 35 s on 16 vCPUs (AMD EPYC).", "Together these used 5.0 vCPU-hours."]}}